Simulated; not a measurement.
{"step": "Ta(N(CH3)2)2* → Ta(N(CH3)2)* + N(CH3)2*", "covered_by": "Al*, 24 in the cell, or 17.2 a nm²", "face": "Al₃Ta(110)", "about": "Part of a network of reactions for the thermal atomic layer deposition of Al3Ta on itself. The slab was cut from the crystal at rev-vdW-DF2's lattice (a = 3.846, c = 8.550 Å), and is 8.1 Å thick, with its lowest 57% of atoms held and Al outermost. In rev-vdW-DF2 it had the lowest surface energy of 23 endings of 9 low-index faces that aren't polar, each in its smallest cell, at chemical potentials midway between those of the film's equilibria with its two neighbouring solids. In rev-vdW-DF2's tests of this slab with Cl, CO and an adatom, a finer k-mesh than the energies' moved an energy of adsorption by up to 0.01 eV (0.7%), a wider cell (where the site was the same) by 0.01 eV (0.6%), and more held layers by 0.04 eV (2.3%), where the percentages are of those energies' mean size.", "method": "Plane-wave PAW DFT in our DFT code. rev-vdW-DF2 made the structures and vibrations, from starts that learned potentials proposed, and r²SCAN+rVV10, optB88-vdW and RPBE are single points on those structures. optB88-vdW is close kin to rev-vdW-DF2, so their agreement shows little. RPBE has no dispersion, so it binds large fragments too weakly, to the slab and to each other. A star marks what is adsorbed. Energies are electronic, with no zero-point energy unless they say so. PET-MAD ran with D3 dispersion. The slab is Al66Ta18, with its lowest 48 atoms held, in a cell of 1.40 nm² by 30 Å, with a dipole correction. Its k-mesh is 2×2 shifted for structures and 3×3 for energies, which are extrapolated from a Gaussian smearing of 0.2 eV. Each energy had a search for lower electronic states. rev-vdW-DF2's also tested for a magnet, and the other methods have spin only where it found one. In a bond or a structure the slab's atoms are marked (s) and the layer's (l), and z is from the slab's highest atom under the layer alone. Atoms count as bonded within 1.22 times the sum of their covalent radii plus 0.1 Å, and hollows of different stacking aren't told apart. Wavenumbers are with the slab held still, so by the reduced mass the stretch of a bond to one of its atoms is too low, by up to about half where that atom is much the lighter. The layer is held still too, so the stretch of a heavy atom's bond to one of its light atoms can be several times too low. The layer serves as the surface. Its atoms stay near their places in the lowest arrangement found in which all touch the slab, and none of the slab's moves by over about 1.8 Å. Each energy is taken against that layer alone. Whatever the equation names is added to the whole layer. Whether such a layer would form, or last at a process's temperature, isn't tested here. Each reactant and product is at its lowest found, in a cell of its own with the whole layer.", "the_layer_alone_in_rev-vdW-DF2": {"copies_by_their_bonds": {"Al to 1 Al": 12, "Al to 5 Al": 6, "Al to 4 Al and 1 Ta": 6}, "contacts_of_bonding_length_between_copies": {"Al–Al": 72}}, "search": "The learned potential PET-MAD began 18 scans and 40 guesses with the bonds half made, and refined the lowest. DFT tried 3 of its lowest paths, and a lower one may exist. Moves between sites are taken to be faster than the step.", "known_errors": ["Against 15 barriers of small molecules on Ru, Rh, Ir and NiAl, derived from measurements (three are those of functionals that match molecular beams, one of them RPBE), the mean absolute error was 0.41 eV (46% of the mean size) in rev-vdW-DF2, 0.50 (55%) in r²SCAN+rVV10, 0.35 (39%) in optB88-vdW and 0.16 (18%) in RPBE. On average rev-vdW-DF2 put the 7 from the gas 0.56 eV (77%) too low, the 5 splittings on the surface 0.29 eV (31%) too low and the 3 recombinations 0.28 eV (22%) too high. In rev-vdW-DF2, 29 differences between them of over 0.2 eV (0.87 on average) were 58% off, and 86% had the right sign. So rev-vdW-DF2 missed our pass mark (0.2 eV and 25%, with differences under 50% off and 85% right in sign). RPBE met it. Trends between faces are barely tested. No measured case had a halogen, a precursor or a large ligand, or was on Mo or a silicide.", "In all 26 whole reactions that were checked against tabulated enthalpies (of metal halides, carbonyls and RuO₄), all four methods put the way from the gaseous precursor to the film too far uphill, by a mean 1.6 to 1.9 eV a molecule (47% to 57% of the mean size). Their spread doesn't show this error, and how it's shared among the steps is unknown.", "That check is of clean faces. Among spectators only two values were checked, water's binding among O on Ru and CO's barrier to burning among O on Rh (with 0.44 of a layer, against the measured 0.5), and the mean absolute error was 0.18 eV (20% of the mean size) in rev-vdW-DF2, 0.33 (37%) in r²SCAN+rVV10, 0.18 (21%) in optB88-vdW and 0.27 (30%) in RPBE. These are too few for a pass.", "A lower arrangement may exist. A fragment that is no step's reactant has seldom had such a start.", "Of 161 random states and tops on covered faces, a search twice as long from another seed found one lower by over 0.1 eV for 29 (18%), by 1.12 eV at most, and only a higher one for 25. It found one for 1 of the 2 that had none.", "In 14 random cases with no spin in the narrower cells, VASP's r²SCAN+rVV10 gave the saddles' heights over their two ends within 0.008 eV of this program's on average (1.0% of their mean size), and 0.04 eV at worst."], "outcome": "The top is a saddle that was converged on DFT's forces, with a negative curvature along its mode. DFT relaxations from its two sides gave the structures before and after it. Those could stop at 0.05 eV/Å, so either may be a shelf and no true minimum.", "top_above_the_reactants_eV": {"covered": {"rev-vdW-DF2": 0.9, "r²SCAN+rVV10": 0.99, "optB88-vdW": 0.86, "RPBE": 0.74, "range": "0.25 eV, 29% of their mean size (0.13 eV without RPBE)"}, "clean": {"rev-vdW-DF2": 1.1, "r²SCAN+rVV10": 1.22, "optB88-vdW": 1.06, "RPBE": 0.81}}, "top_above_the_products_eV": {"covered": {"rev-vdW-DF2": 1.05, "r²SCAN+rVV10": 1.21, "optB88-vdW": 1.09, "RPBE": 1.0, "range": "0.21 eV, 19% of their mean size (0.16 eV without RPBE)"}, "clean": {"rev-vdW-DF2": 0.75, "r²SCAN+rVV10": 0.87, "optB88-vdW": 0.74, "RPBE": 0.95}}, "reaction_energy_eV": {"covered": {"rev-vdW-DF2": -0.15, "r²SCAN+rVV10": -0.22, "optB88-vdW": -0.23, "RPBE": -0.26, "range": "0.11 eV, 51% of their mean size (0.08 eV without RPBE)", "signs": "agree"}, "clean": {"rev-vdW-DF2": 0.36, "r²SCAN+rVV10": 0.34, "optB88-vdW": 0.32, "RPBE": -0.14}}, "rise_of_the_top_from_the_clean_face_eV": {"rev-vdW-DF2": 0.04, "r²SCAN+rVV10": 0.03, "optB88-vdW": 0.0, "RPBE": 0.06, "range": "0.06 eV, of values near zero (0.04 eV without RPBE)", "signs": "too near zero to tell"}, "rates": {"about": "By transition-state theory, at kT/h over the highest in free energy of the top and the two sides, with no tunnelling, diffusion or count of equivalent paths. Where two fragments meet, a constant is per site, and is to be multiplied by both coverages. The adsorbate's atoms vibrate harmonically on a rigid slab, with imaginary modes and those under 50 cm⁻¹ raised to that, which understates the entropy of what is loosely bound. They leave out the layer's own vibrations and the entropy of its arrangements.", "°C": [200, 300, 400], "forward": {"rev-vdW-DF2_zero_point_change_to_the_top_eV": -0.04, "rev-vdW-DF2_prefactor_over_the_top_at_300_°C_per_s": "1.2e+13", "log10_rate_constant_per_s": {"rev-vdW-DF2": [3.9, 5.5, 6.7], "r²SCAN+rVV10": [2.9, 4.7, 6.0], "optB88-vdW": [4.3, 5.8, 6.9], "RPBE": [5.6, 6.9, 7.9], "range": [2.7, 2.2, 1.9], "range_without_RPBE": [1.4, 1.1, 0.9]}}, "backward": {"rev-vdW-DF2_zero_point_change_to_the_top_eV": -0.05, "rev-vdW-DF2_prefactor_over_the_top_at_300_°C_per_s": "6.2e+12", "log10_rate_constant_per_s": {"rev-vdW-DF2": [2.2, 4.1, 5.4], "r²SCAN+rVV10": [0.5, 2.6, 4.2], "optB88-vdW": [1.7, 3.7, 5.1], "RPBE": [2.7, 4.5, 5.7], "range": [2.2, 1.9, 1.5], "range_without_RPBE": [1.7, 1.5, 1.2]}}}, "in_rev-vdW-DF2": {"apart": {"Ta(N(CH3)2)2*": "Ta to 6 Al; N to 1 Al", "Ta(N(CH3)2)*": "Ta to 6 Al", "N(CH3)2*": "N to 2 Al"}, "along_the_path": {"before": {"eV_against_the_top_on_the_structures_mesh": -0.79, "parting_Ta1–N6_Å": 2.22, "bonded": "Ta to 6 Al; N to 1 Al"}, "top": {"eV_against_the_top_on_the_structures_mesh": 0.0, "parting_Ta1–N6_Å": 3.27, "bonded": "Ta to 6 Al; N to 1 Al"}, "after": {"eV_against_the_top_on_the_structures_mesh": -0.31, "parting_Ta1–N6_Å": 4.55, "bonded": "Ta to 6 Al; N to 1 Al"}}, "at_the_top": {"bonds_to_the_slab_Å": {"Ta1–Al(l)": [2.64, 2.72, 2.72, 2.84, 2.86, 2.93], "N6–Al(l)": [1.88]}, "own_bonds_Å": {"C2–N6": 1.46, "N6–C7": 1.46, "Ta1–N15": 1.98, "C11–N15": 1.45, "Ta1–C16": 2.75, "N15–C16": 1.46}, "bader_charge_e": -0.95, "bader_charges_e": {"Ta1": 0.28, "C2": 0.33, "N6": -1.33, "C7": 0.32, "C11": 0.36, "N15": -1.13, "C16": 0.3}, "work_function_eV": {"the_layer_alone": 4.35, "with_it": 3.75}, "wavenumbers_cm-1": "34i 48 57 71 84 91 108 112 122 133 177 184 211 229 246 285 295 301 312 488 522 899 908 1031 1036 1047 1065 1104 1106 1124 1149 1206 1238 1377 1383 1386 1402 1407 1408 1418 1423 1432 1435 1447 1458 2819 2822 2849 2873 2894 2898 2907 2912 2930 2948 2956 3008", "structure_Å": "Ta1 0.00 0.00 3.82; C2 2.45 2.17 5.82; H3 1.77 2.85 5.29; H4 1.92 1.77 6.70; H5 3.31 2.77 6.19; N6 2.88 1.08 4.93; C7 3.77 0.17 5.63; H8 4.72 0.66 5.96; H9 4.04 -0.68 4.99; H10 3.29 -0.23 6.55; C11 -1.44 1.06 6.51; H12 -2.21 0.42 6.99; H13 -1.95 1.81 5.89; H14 -0.90 1.59 7.32; N15 -0.54 0.28 5.71; C16 0.21 -0.72 6.47; H17 0.90 -1.28 5.81; H18 0.83 -0.24 7.25; H19 -0.46 -1.46 6.94; Al(l) -1.95 -1.89 2.91; Al(l) 1.90 -0.15 1.60; Al(l) -0.78 -0.06 1.21; Al(l) 0.68 2.22 2.57; Al(l) -2.04 1.72 2.85; Al(l) 0.87 -2.37 2.81; Al(l) 3.31 1.58 3.17"}}, "doubts": ["Some of these results are doubtful; see the notes after them."], "notes_on_the_results": {"doubts": ["Ta(N(CH3)2)* moves distant atoms of the slab or the layer by up to 0.53 Å, so its energy may include a change of the face itself.", "In rev-vdW-DF2 2 of 5 starts of Ta(N(CH3)2)* didn't stay as they were. The lowest of those moved an atom of the surface by 1.9 Å, 0.10 eV below the given state, which may be short-lived."]}, "run_times": ["a search for a fragment's layers with the learned potential PET-MAD (114 atoms): 2,377 s on 16 vCPUs (AMD EPYC).", "anneals by molecular dynamics, and relaxations with a learned potential, and not DFT (108 atoms): 143 s on one shared H100.", "relaxations with a learned potential, and not DFT (108 atoms): 1 s on one shared H100.", "rev-vdW-DF2 relaxation of a slab in our DFT code, 2 runs (108 atoms): 63 to 69 s each on 16 vCPUs (AMD EPYC).", "rev-vdW-DF2 single point on a slab in our DFT code, with a search for lower electronic states, 4 runs (108 to 127 atoms): 59 to 404 s each on 16 vCPUs (AMD EPYC, Intel Xeon).", "a search for a fragment's poses with the learned potential PET-MAD (127 atoms): 1,542 s on 16 vCPUs (Intel Xeon).", "a search for a step's saddles with the learned potential PET-MAD (127 atoms): 2,762 s on 16 vCPUs (Intel Xeon).", "rev-vdW-DF2 search for a saddle and its ends in our DFT code, with the learned potential PET-MAD choosing the steps (127 atoms): 1,749 s on 16 vCPUs (AMD EPYC).", "r²SCAN+rVV10 single point on a slab in our DFT code, with a search for lower electronic states, 2 runs (108 to 127 atoms): 368 to 407 s each on 16 vCPUs (Intel Xeon).", "optB88-vdW single point on a slab in our DFT code, with a search for lower electronic states, 2 runs (108 to 127 atoms): 53 to 215 s each on 16 vCPUs (AMD EPYC, Intel Xeon).", "RPBE single point on a slab in our DFT code, with a search for lower electronic states, 2 runs (108 to 127 atoms): 61 to 151 s each on 16 vCPUs (Intel Xeon).", "rev-vdW-DF2 force constants of an adsorbate by finite differences in our DFT code, 4 runs (127 atoms): 927 to 2,024 s each on 16 vCPUs (Intel Xeon)."]}